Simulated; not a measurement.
{"formula": "YSc2Sn", "space_group": "Cmcm", "property": "electron–phonon coupling and superconductivity", "method": {"name": "An attempt at harmonic phonons and their coupling to the electrons by linear response in r²SCAN, without spin–orbit coupling, and then at the isotropic Eliashberg equations, with an assumed μ* of 0.13, the conventional value (arXiv:cond-mat/9604124), which we take at the phonons' root mean square energy", "program": "dft", "known_error": "In our tests on 39 superconductors it gave 0.3 to 5.5 times the measured transition temperature, and typically 1.3 times, on 20 its λ was typically 1.5 times the value inferred from experiment, and a few metals that hardly superconduct, or don't, got transitions of up to 12 K."}, "notes": ["Spin fluctuations are left out, and if they are strong here they would lower the transition, or remove it.", "The remaining notes are on the crystal's structure and ground state.", "r²SCAN can give a metal moments that are too large, or that the real one lacks, and can choose the wrong order."], "caution": "Some of these results are doubtful; see the notes after them.", "structure": {"cell": {"a": 4.401, "b": 21.272, "c": 4.495}, "sites": [["Y", "4c", 0, 0.1898, 0.25], ["Sc", "4c", 0, 0.56, 0.25], ["Sc", "4c", 0, 0.945, 0.25], ["Sn", "4c", 0, 0.3401, 0.25]], "relaxed_in": "r²SCAN", "starting_structure": "a calculated one from the Alexandria database"}, "values": {"electron_phonon_coupling_lambda": null, "superconducting_temperature_K": null}, "ground_state": {"method": "r²SCAN", "program": "dft", "energy_above_hull_meV_per_atom": 23, "magnetic_order": "antiferromagnetic"}, "notes_on_the_results": {"notes": ["No value is given. The ground state has moments, which a run in PBEsol didn't keep, and this calculation is of the crystal without them.", "The run's numbers follow all the same. They may be far off.", "The DFT code relaxed the crystal again in r²SCAN, where its volume is 0.2% smaller. Linear response gave its harmonic phonons and their coupling to the electrons, on a mesh that stands for a supercell 13 Å wide. The electrons' smearing of 0.4 eV, with which the phonons were calculated, can hide a weak charge-density wave. For the sums over the Fermi surface, the phonons and their coupling were interpolated onto a much denser mesh.", "Coupling: λ = 0.46, with 1.24 states per eV per atom at r²SCAN's Fermi level. The density of states is averaged over much less than 0.1 eV, and a mean over that range differs from it. The phonons that couple have a logarithmic mean of 15.7 meV and a root mean square of 17.5 meV, so λ⟨ω²⟩ = 141 meV². That product goes inversely as the mass of the atoms that move, so it weighs light atoms most, and compares the strength of scattering only between crystals of like masses. The highest phonon is 29.3 meV.", "Phonons under 16.1 meV give half of λ. By wavevector, the 39% of the zone that couples most strongly gives half. The three lowest of the 24 branches give 15%. By the atoms that move, Y gives 0.10, Sc gives 0.24 and Sn gives 0.11.", "Transition: the isotropic Eliashberg equations give 0.74 K with an assumed repulsion of μ* = 0.13 at the phonons' root mean square energy, 1.4 K with 0.10 and 0.32 K with 0.16. McMillan's formula gives 0.83 K, and Allen and Dynes's 0.85 K.", "The anisotropic equations, which let the gap vary over the Fermi surface as it can in a clean crystal, and follow the density of states away from the Fermi level, give 0.90 K. At a quarter of that temperature, the middle 90% of the states at the Fermi level have gaps of 0.083 to 0.174 meV, a spread of 71% of their mean. With a transition under 1 K, that spread is unsure, and isn't among the values.", "The coupling makes the electrons 1 + λ = 1.46 times as heavy, and with that their heat capacity over the temperature is γ = 17.06 mJ/(mol K²) per formula unit. The bands alone give a plasma energy of E = 2.1 eV and a Fermi speed of v = 0.19 × 10⁶ m/s, in the mean over directions. Without defects, the London penetration depth is then ħc√(1 + λ)/E = 116 nm. Mitrović's fit gives a superconducting gap of Δ = 0.112 meV for the isotropic transition, and so a coherence length of ħv/(πΔ(1 + λ)) = 237 nm.", "With an eighth of the points on the mesh for the Fermi surface, λ comes out within 1%, and the transition within 0.1 K. The density of states on the mesh for the Fermi surface is 4% below the converged one, so λ is probably about as much too low. The figure that is given for the states at the Fermi level is the converged one, and not the mesh's. The phonons' own mesh wasn't refined. The phonons were calculated directly at none of the wavevectors that would double the primitive cell, so an instability there could be missed."]}, "run_times": {"this_property": ["r²SCAN single point, 2 runs (8 atoms): 8 s (48 k-points) and 23 s (432 k-points) on 4 vCPUs (Intel Xeon).", "r²SCAN relaxation (8 atoms, 243 k-points, 5 steps): 14 s on 16 vCPUs (Intel Xeon).", "r²SCAN DFPT electron–phonon coupling with its ground state, Boltzmann resistivity and Eliashberg equations (8 atoms, 243 k-points, 9-point q-mesh, 4,608-point fine k- and q-mesh): 22 min on 60 vCPUs (Intel Xeon).", "Together these used 22 vCPU-hours."]}}